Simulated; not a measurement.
{"formula": "CsRb2TeF", "space_group": "P4/mmm", "property": "orbital make-up of the electronic states", "method": {"name": "r²SCAN+rVV10, with Löwdin's projections of the states", "program": "our DFT code", "known_error": "In our tests on 61 crystals, our DFT code and VASP agreed within 0.05 eV on a centre and 1 point on a share nine times in ten, but another choice of orbitals often changes a share by 10 to 60% of itself, and typically moves a centre by 0.1 eV, or by 0.3 for an early metal's d and 0.7 for a metal's p."}, "notes": ["Our DFT code projects the states on free atoms' orbitals, made orthogonal by Löwdin's method, and our own script averages over energy, so counts and shares are approximate.", "A shell's centre is the mean energy of the middle 80% of its filled states, over all its element's atoms, and its marks are the means around their 10% and 90% points. Its count includes its share of the bonds, so a formally empty shell has one too.", "What a shell has below the lowest energy that is counted, as in the 2s bands of N, O and F, is left out, so its count can be short.", "Energies are from the valence-band top, and states are counted down to −12 eV, or −17 for Cs 5p, Rb 4p and Te 5s. A shell may have gaps between its marks, so its centre is a mean and needn't be a level. Weight in a distant band can pull a mark far out, and the centre too.", "The shares of the highest filled and the lowest empty state are means over any states that are degenerate with them. Those within 0.3 eV can differ, since a flatter band nearby can outweigh that state.", "The empty d shell of Cs isn't projected on, so the other atoms' shares take in part of that weight.", "These states are calculated without spin–orbit coupling, which would split Cs 5p, Rb 4p and Te 5p.", "The remaining notes are on the crystal's structure and ground state.", "The gap in r²SCAN+rVV10 is typically 20 to 30% too narrow, by our tests.", "With spin–orbit coupling a gap in r²SCAN+rVV10 is usually too narrow, so it needn't be nearer the real one than the gap without."], "caution": "Some of these results are doubtful; see the notes after them.", "values": {"filled_shells": {"Cs 5p": {"electrons_per_atom": 5.9, "centre_eV": -8.41, "lower_mark_eV": -8.9, "upper_mark_eV": -7.9}, "Rb 4p": {"electrons_per_atom": 6.0, "centre_eV": -11.36, "lower_mark_eV": -11.6, "upper_mark_eV": -11.1}, "Te 5s": {"electrons_per_atom": 1.8, "centre_eV": -8.99, "lower_mark_eV": -9.2, "upper_mark_eV": -8.2}, "Te 5p": {"electrons_per_atom": 5.3, "centre_eV": -0.51, "lower_mark_eV": -0.9, "upper_mark_eV": -0.2}, "F 2p": {"electrons_per_atom": 5.9, "centre_eV": -4.16, "lower_mark_eV": -4.8, "upper_mark_eV": -3.7}}, "shares_within_0.3_eV_of_the_valence_band_top_percent": {"Te 5p": 94, "the rest": 6}, "shares_within_0.3_eV_of_the_conduction_band_bottom_percent": {"Te 5s": 13, "Te 5p": 3, "the rest": 85}, "shares_of_the_highest_filled_state_percent": {"Te 5p": 97, "the rest": 3}, "shares_of_the_lowest_empty_state_percent": {"Te 5s": 15, "the rest": 85}}, "structure": {"cell": {"a": 5.55, "c": 5.658}, "sites": [["Cs", "1a", 0, 0, 0], ["Rb", "2e", 0, 0.5, 0.5], ["Te", "1c", 0.5, 0.5, 0], ["F", "1b", 0, 0, 0.5]], "relaxed_in": "r²SCAN+rVV10", "starting_structure": "a calculated one from the Alexandria database"}, "ground_state": {"method": "r²SCAN+rVV10", "program": "our DFT code", "energy_above_hull_meV_per_atom": 14, "magnetic_order": "none"}, "notes_on_the_results": {"notes": ["The highest energy at which Cs 5p holds most of the states is −8.01 eV, and the next band begins 3.50 eV above that. The highest energy at which Rb 4p holds most of the states is −11.06 eV, and the next band begins 1.70 eV above that.", "The rest of the states lies in shells that aren't named, such as most elements' outer s, or in no orbital, as between the atoms. At the conduction-band bottom it is so large that the named shells are a poor description. Most metals' empty p shells aren't projected on, so their neighbours' counts and shares take in part of that weight."]}, "run_times": {"this_property": ["Our DFT code, r²SCAN+rVV10 single point with density of states (5 atoms, 5×5×5 k-mesh, 10×10×10 k-mesh for the density of states): 5 s on 16 vCPUs (AMD EPYC)."]}}